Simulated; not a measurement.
{"series": "Loss of NEtMe from Y(NEtMe)Z2 as a radical, in the gas", "what_changes": "the ligand Z, which stays", "about": "These values are gathered from the members' own records, and the series may have further members that aren't given here. A pair of members is compared in the methods that have both. The methods disagree on it if two put it in opposite orders, each by more than any stated margin, and it's otherwise too close to tell if one is within that margin. Signs are counted likewise. A percentage is null where the mean size is within the margin. Agreement between methods doesn't show that they're right.", "quantities": [{"quantity": "the reaction's enthalpy at 298 K, in kJ/mol", "methods_and_checks": ["Single points, in Gaussian bases, on PBE0-D3(BJ) structures, with shared vibrational and spin–orbit terms. CCSD(T) is in a triple-zeta basis, with MP2's correction to quadruple zeta. A member may never have been made. The check that follows covers only the members that are marked as within it. On 30 measured transition metals' bond enthalpies (nearly all to F, Cl or methyl, and none of them to Zr or Hf), ωB97M-V is off by a mean of 18 kJ/mol (4.8%), and passes the marks that were set beforehand."], "members": [{"member": "YCp2(NEtMe) (Z = Cp)", "note": "The DFT code warned of YCp2 in CCSD(T) (large singles), so that method's value is less sure.", "ωB97M-V": 355.7, "PBE0-D3(BJ)": 333.9, "r²SCAN-D4": 328.1, "ωB97M(2)": 350.6, "CCSD(T)": 360.5}, {"member": "YCl2(NEtMe) (Z = Cl)", "ωB97M-V": 370.5, "PBE0-D3(BJ)": 355.9, "r²SCAN-D4": 349.1, "ωB97M(2)": 366.1, "CCSD(T)": 375.3}, {"member": "Y(NEtMe)3 (Z = NEtMe, ethylmethylamido)", "ωB97M-V": 354.4, "PBE0-D3(BJ)": 332.2, "r²SCAN-D4": 326.5, "ωB97M(2)": 343.8, "CCSD(T)": 352.8}], "agreement": {"margin": 4.0, "all methods": {"on_each_member's_sign": {"agree": 3, "disagree": 0}, "on_each_pair's_order": {"agree": 2, "disagree": 0, "too_close_to_tell": 1}}, "PBE0-D3(BJ) against ωB97M-V": {"on_each_member's_sign": {"agree": 3, "disagree": 0}, "on_each_pair's_order": {"agree": 2, "disagree": 0, "too_close_to_tell": 1}, "mean_difference": -19.5, "mean_absolute_difference_as_percent_of_the_mean_size": 5.4, "mean_absolute_difference_in_changes_between_members_as_percent_of_their_mean_size": 47.2}, "r²SCAN-D4 against ωB97M-V": {"on_each_member's_sign": {"agree": 3, "disagree": 0}, "on_each_pair's_order": {"agree": 2, "disagree": 0, "too_close_to_tell": 1}, "mean_difference": -25.6, "mean_absolute_difference_as_percent_of_the_mean_size": 7.1, "mean_absolute_difference_in_changes_between_members_as_percent_of_their_mean_size": 40.4}, "ωB97M(2) against ωB97M-V": {"on_each_member's_sign": {"agree": 3, "disagree": 0}, "on_each_pair's_order": {"agree": 2, "disagree": 0, "too_close_to_tell": 1}, "mean_difference": -6.7, "mean_absolute_difference_as_percent_of_the_mean_size": 1.9, "mean_absolute_difference_in_changes_between_members_as_percent_of_their_mean_size": 38.5}, "CCSD(T) against ωB97M-V": {"on_each_member's_sign": {"agree": 3, "disagree": 0}, "on_each_pair's_order": {"agree": 2, "disagree": 0, "too_close_to_tell": 1}, "mean_difference": 2.67, "mean_absolute_difference_as_percent_of_the_mean_size": 1.0, "mean_absolute_difference_in_changes_between_members_as_percent_of_their_mean_size": 39.8}}}, {"quantity": "the length of the bond that breaks, in Å", "methods_and_checks": ["Relaxed in PBE0-D3(BJ), in the DFT code. On 33 measured gas-phase bond lengths, PBE0-D3(BJ) is off by a mean of 0.009 Å (0.5%), and passes the marks that were set beforehand."], "members": [{"member": "YCp2(NEtMe) (Z = Cp)", "PBE0-D3(BJ)": 2.18}, {"member": "YCl2(NEtMe) (Z = Cl)", "PBE0-D3(BJ)": 2.1}, {"member": "Y(NEtMe)3 (Z = NEtMe, ethylmethylamido)", "PBE0-D3(BJ)": 2.161}]}]}